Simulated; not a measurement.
{"formula": "NiAuF6", "space_group": "C2/c", "property": "relaxed structure and formation energy", "method": {"name": "r²SCAN+U (U = 2.4 eV on Ni)", "program": "our DFT code", "known_error": "On oxides and halides with a U in our tests, it missed measured formation enthalpies by 0.03 eV per atom and volumes by 1% on average. Its competing phases and elements may have used any of our builds. Put on one zero, their energies agreed within 0.13 meV per atom in nine of ten, but about one magnetic run in fifty ended in another state."}, "notes": ["A learned potential took the relaxation's first steps, and DFT finished it. No distortion of lower symmetry was looked for, except any that an order of spins or orbitals brings, so the crystal may be unstable against one.", "The values with spin–orbit coupling rest on a further run, with no atom moved and the spins started along c. All the others leave it out. In our tests on six compounds, our DFT code and VASP differed by 0.01 eV per atom on average in the coupling's effect on the formation energy.", "The hull is built from a list of measured and predicted phases of these elements, in the same method. Most of those were relaxed by a learned potential and then loosely by DFT, which in a few left the potential's cell as it was.", "The energies of the metals with a U, and of O₂, F₂ and Cl₂, each have a shift that is fitted to measured formation enthalpies.", "In our tests on fluorides of Cr and Co, the method favoured the metal's higher valence by about 0.2 eV per metal atom, which bears on the energy above the hull.", "A label such as F1 counts that element's sites, in the structure's order.", "The formation energy is relative to Ni's fitted energy, fcc Au and F₂'s fitted energy.", "Our list of phases has no other structure of this formula, so none was compared.", "r²SCAN+U can choose the wrong magnetic order, or give one to a crystal that really has none."], "caution": "Some of these results are doubtful; see the notes after them.", "values": {"formation_energy_eV_per_atom": -1.506, "energy_above_hull_meV_per_atom": 54, "band_gap_eV": 0.87, "gap_is_direct": false, "least_direct_gap_eV": 0.89, "density_g_per_cm3": 6.26, "volume_Å3_per_atom": 12.25, "magnetic_order": "ferrimagnetic", "kind_of_order_is_decided_in_this_method": true, "net_moment_μB_per_formula_unit": 1.0, "formation_energy_with_spin_orbit_eV_per_atom": -1.53, "band_gap_with_spin_orbit_eV": 0.83, "dimensions_of_bonding": 3, "is_polar": false, "nearest_neighbours_Å": {"Ni–F": 1.92, "Au–F": 1.95}, "neighbours": {"Ni": "6 F (2 at 1.92 and 4 at 2.02 Å) [NiF₆ octahedron, angles 88 to 95°]", "Au": "6 F (4 at 1.95 and 2 at 2.16 Å)", "F1": "1 Au at 1.95 Å and 1 Ni at 2.02 Å (Au–F–Ni 135°)", "F2": "1 Ni at 1.92 Å and 1 Au at 2.16 Å (Ni–F–Au 136°)", "F3": "1 Au at 1.95 Å and 1 Ni at 2.02 Å (Au–F–Ni 130°)"}, "shortest_distances_of_other_pairs_Å": {"Ni–Au": 3.6}, "lowest_mixture_of_other_formulas": [{"formula": "NiAu2F12", "space_group": "P-1", "share_of_atoms": 0.469, "formation_energy_eV_per_atom": -1.296, "structure_is_from": "our own calculations"}, {"formula": "NiAu2F8", "space_group": "P2_1/c", "share_of_atoms": 0.344, "formation_energy_eV_per_atom": -1.512, "structure_is_from": "the Materials Project"}, {"formula": "NiF2", "space_group": "P4_2/mnm", "share_of_atoms": 0.188, "formation_energy_eV_per_atom": -2.309, "structure_is_from": "the Materials Project"}], "energy_above_that_mixture_meV_per_atom": 54}, "structure": {"cell": {"a": 4.992, "b": 8.355, "c": 9.411, "beta": 93.05}, "sites": [["Ni", "4e", 0, 0.3372, 0.25], ["Au", "4a", 0, 0, 0], ["F", "8f", 0.1523, 0.1659, 0.1263], ["F", "8f", 0.1576, 0.4928, 0.1304], ["F", "8f", 0.1626, 0.1664, 0.6223]], "relaxed_in": "r²SCAN+U (U = 2.4 eV on Ni)", "before_relaxation": {"source": "a calculated one from the Alexandria database", "space_group": "P-31c", "cell": {"a": 5.017, "c": 9.395}, "sites": [["Ni", "2c", "1/3", "2/3", 0.25], ["Au", "2b", 0, 0, 0], ["F", "12i", 0.0072, 0.3373, 0.1265]]}}, "notes_on_the_results": {"notes": ["The crystal's relaxation began in space group P-31c with 16 atoms in the primitive cell, and didn't keep that symmetry.", "Through its 6 F, Ni shares corners with 6 Au. Through its 6 F, Au shares corners with 6 Ni.", "Occupations of the d shells' natural orbitals, out of 1 for each spin, with U = 2.4 eV on Ni: Ni, majority 1.00, 0.99 × 2, 0.98, 0.97 and minority 1.00 × 2, 0.99, 0.12, 0.10.", "The band gap runs from the top of the valence bands at the zone-boundary point k = (0, 1, 0) in the minority spin to the bottom of the conduction bands at the zone-boundary point k = (0.5, 0.5, 0) in the other. The least direct gap within one spin lies at the zone-boundary point k = (0, 1, 0). Here k is in the reciprocal axes of the conventional cell.", "The crystal has moments on Au, which has no U, and in our tests on such compounds the gap in r²SCAN+U was typically a third of HSE06's."]}, "run_times": {"relaxation_and_ground_state": ["The learned potential PET-OMat, first guess at the structure, which DFT may not use (16 atoms): 9 s on 4 vCPUs (AMD EPYC).", "Our DFT code, r²SCAN+U single point (16 atoms, 48 k-points, spin-polarised): 23 s on 4 vCPUs (AMD EPYC).", "Our DFT code, r²SCAN+U search for the lowest filling of the orbitals (16 atoms, 18 k-points, spin-polarised, light settings): 19 s on 4 vCPUs (AMD EPYC).", "Our DFT code, r²SCAN+U single point, 7 runs (16 atoms): from 6 s (48 k-points, spin-polarised) to 30 s (196 k-points, spin-polarised, light settings) on 4 vCPUs (AMD EPYC), summing to 2.2 min.", "Our DFT code, r²SCAN+U single point, 19 runs (spin-polarised): from 9 s (16 atoms, 196 k-points, light settings) to 2.4 min (32 atoms, 96 k-points, light settings) on 16 vCPUs (AMD EPYC), summing to 10 min.", "Our DFT code, r²SCAN+U relaxation, 4 runs (spin-polarised): from 19 s (16 atoms, 256 k-points, 6 steps) to 64 s (32 atoms, 96 k-points, 13 steps) on 16 vCPUs (AMD EPYC), summing to 3.1 min.", "Our DFT code, r²SCAN+U single point with band energies, 3 runs (16 atoms, spin-polarised): from 12 s (60 k-points, bands at 15 k-points) to 34 s (192 k-points, bands at 205 k-points) on 16 vCPUs (AMD EPYC), summing to 69 s.", "Our DFT code, r²SCAN+U+SOC single point with band energies (16 atoms, 60 k-points, bands at 15 k-points): 26 s on 16 vCPUs (AMD EPYC).", "Together these used 4.2 vCPU-hours."]}}